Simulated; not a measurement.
{"formula": "Mn4Pd4Pt5", "space_group": "I4/m", "property": "Bader charges", "method": {"name": "r²SCAN, with Bader's analysis of the density", "program": "our DFT code", "known_error": "In our tests on over 100 crystals, our DFT code's and VASP's mean charges of an element differed by 0.01 e in the median, and by about 0.3 e at most, in perchlorates, where our DFT code's match a calculation with all the electrons."}, "notes": ["Sites are numbered by element in the order of the structure's list, and are given only where an element's atoms differ by 0.05 e or more.", "A Bader charge is not an oxidation state: in a salt it's usually smaller, and in an alloy it also counts how the atoms share the space.", "Our own script averages the atoms' charges, and gives any maximum of the density on a bond between two like atoms of a non-metal or metalloid to those atoms.", "Electrons between the atoms, as in an electride, count as an atom's unless the density has a maximum there.", "The values leave out spin–orbit coupling.", "The remaining notes are on the crystal's structure and ground state.", "r²SCAN can give a metal moments that are too large, or that the real one lacks, and can choose the wrong order."], "values": {"mean_charges_e": {"Mn": 1.0, "Pd": -0.27, "Pt": -0.58}, "charges_of_unlike_sites_e": {"Pt1": -0.42, "Pt2": -0.62}, "mean_basin_volumes_Å3": {"Mn": 10.3, "Pd": 15.9, "Pt": 17.8}}, "structure": {"cell": {"a": 9.952, "c": 3.912}, "sites": [["Mn", "8h", 0.1461, 0.2306, 0], ["Pd", "8h", 0.0828, 0.6161, 0], ["Pt", "2a", 0, 0, 0], ["Pt", "8h", 0.3063, 0.4508, 0]], "relaxed_in": "r²SCAN", "starting_structure": "a calculated one from the Alexandria database"}, "ground_state": {"method": "r²SCAN", "program": "our DFT code", "energy_above_hull_meV_per_atom": 19, "magnetic_order": "antiferromagnetic"}, "run_times": {"this_property": ["Our DFT code, r²SCAN single point with Bader charges (26 atoms, 224 k-points, spin-polarised): 1.9 min on 16 vCPUs (Intel Xeon)."]}}